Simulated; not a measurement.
{"formula": "La2O2Te", "space_group": "I4/mmm", "property": "a calculation that gave no result", "of": {"calculation": "band gap's change with temperature"}, "method": {"name": "the non-adiabatic theory of Allen, Heine and Cardona, with r²SCAN's electrons and harmonic phonons from displaced atoms in a supercell", "program": "VASP 6.6.1, and our DFT code for the ground state and the response to a field"}, "notes": ["The remaining notes are on the crystal's structure and ground state.", "The gap in r²SCAN is typically 20 to 30% too narrow, by our tests.", "With spin–orbit coupling a gap in r²SCAN is usually too narrow, so it needn't be nearer the real one than the gap without."], "structure": {"cell": {"a": 4.131, "c": 13.159}, "sites": [["La", "4e", 0, 0, 0.3409], ["O", "4d", 0, 0.5, 0.25], ["Te", "2a", 0, 0, 0]], "relaxed_in": "r²SCAN", "starting_structure": "a measured one from the Crystallography Open Database"}, "ground_state": {"method": "r²SCAN", "program": "our DFT code", "energy_above_hull_meV_per_atom": 0, "magnetic_order": "none"}, "notes_on_the_results": {"notes": ["In VASP's runs for the vibrations, its electrons didn't reach self-consistency within our tolerance and number of steps."]}, "run_times": {"this_calculation": ["Our DFT code, r²SCAN single point, 5 runs (5 atoms): from 5 s (147 k-points) to 6 s (400 k-points) on 4 vCPUs (Intel Xeon), summing to 29 s.", "Our DFT code, r²SCAN DFPT permittivity and Born charges with their ground state (5 atoms, 147 k-points, further k-points of its own for the field's response): 31 s on 4 vCPUs (AMD EPYC).", "The learned potential PET-MAD, relaxation, and quasi-harmonic phonons in supercells (5-atom unit cell): 76 s on 4 vCPUs (Intel Xeon).", "Our DFT code, r²SCAN single point with band energies, 4 runs (5 atoms): from 5 s to 6 s (both of those: 72 k-points, bands at 42 k-points) on 4 vCPUs (Intel Xeon), summing to 23 s.", "The learned potential PET-OMat, relaxation, and quasi-harmonic phonons in supercells (5-atom unit cell): 64 s on 4 vCPUs (Intel Xeon)."]}}